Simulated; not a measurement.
{"formula": "Sc2CoAuC", "space_group": "P4/mmm", "property": "relaxed structure and formation energy", "method": {"name": "r²SCAN", "program": "our DFT code", "known_error": "On magnetic metals in our tests, it missed measured formation enthalpies by 0.08 eV per atom and volumes by 2% on average. Its competing phases and elements may have used one too. Put on one zero, their energies agreed within 0.13 meV per atom in nine of ten, but about one magnetic run in fifty ended in another state."}, "notes": ["A learned potential took the relaxation's first steps, and DFT finished it. No distortion of lower symmetry was looked for, except any that an order of spins or orbitals brings, so the crystal may be unstable against one.", "The values with spin–orbit coupling rest on a further run, with no atom moved and the spins started along c. All the others leave it out. In our tests on six compounds, our DFT code and VASP differed by 0.01 eV per atom on average in the coupling's effect on the formation energy.", "The hull is built from a list of measured and predicted phases of these elements, in the same method. Most of those were relaxed by a learned potential and then loosely by DFT, which in a few left the potential's cell as it was.", "In our tests the cohesive energies of 22 transition metals missed by 0.4 eV per atom on average, and a compound carries its elements' errors in proportion.", "The states at the Fermi level are averaged over about 0.1 eV.", "Our list of phases has no other structure of this formula, so none was compared.", "r²SCAN puts the magnetic metals Cr, Fe and Co too low in energy beside many of their compounds, so one that has been made can seem unstable, most of all where that element is among its competing phases. In our tests, the formation energies of CoSb, Co₂P, Zr₂Co, HfCo₂, FeGe, FeSi and Cr₃Si lay about 0.1 to 0.2 eV per atom above measured ones, but those of Pt's alloys with Cr or Fe (CrPt₃, FePt, FePt₃ and Fe₃Pt) lay about as far below.", "r²SCAN can give a metal moments that are too large, or that the real one lacks, and can choose the wrong order."], "structure": {"cell": {"a": 4.606, "c": 3.609}, "sites": [["Sc", "2e", 0, 0.5, 0.5], ["Co", "1a", 0, 0, 0], ["Au", "1c", 0.5, 0.5, 0], ["C", "1b", 0, 0, 0.5]], "relaxed_in": "r²SCAN", "before_relaxation": {"source": "a calculated one from the Open Quantum Materials Database", "space_group": "P4/mmm", "cell": {"a": 4.617, "c": 3.623}, "sites": [["Sc", "2e", 0, 0.5, 0.5], ["Co", "1a", 0, 0, 0], ["Au", "1c", 0.5, 0.5, 0], ["C", "1b", 0, 0, 0.5]]}}, "values": {"formation_energy_eV_per_atom": -0.621, "energy_above_hull_meV_per_atom": 0, "cohesive_energy_eV_per_atom": 5.39, "band_gap_eV": 0.0, "states_at_fermi_level_per_eV_per_atom": 0.41, "unenhanced_sommerfeld_coefficient_mJ_per_K2_per_mol_of_atoms": 0.96, "density_g_per_cm3": 7.76, "volume_Å3_per_atom": 15.32, "magnetic_order": "antiferromagnetic", "kind_of_order_is_decided_in_this_method": true, "net_moment_μB_per_formula_unit": 0.0, "formation_energy_with_spin_orbit_eV_per_atom": -0.632, "band_gap_with_spin_orbit_eV": 0.0, "states_at_fermi_level_with_spin_orbit_per_eV_per_atom": 0.41, "dimensions_of_bonding": 3, "is_polar": false, "nearest_neighbours_Å": {"Co–C": 1.8, "Sc–C": 2.3, "Sc–Au": 2.93}, "neighbours": {"Sc": "2 C at 2.30 Å (180° apart), 4 Co at 2.93 Å, 4 Au at 2.93 Å and 6 Sc (4 at 3.26 and 2 at 3.61 Å)", "Co": "2 C at 1.80 Å (180° apart), 8 Sc at 2.93 Å and 4 Au at 3.26 Å", "Au": "8 Sc at 2.93 Å and 4 Co at 3.26 Å", "C": "2 Co at 1.80 Å (180° apart) and 4 Sc at 2.30 Å [CCo₂Sc₄ octahedron]"}, "shortest_distances_of_other_pairs_Å": {"Co–Co": 3.61, "Au–Au": 3.61}, "lowest_mixture_of_other_formulas": [{"formula": "Sc3CoC4", "space_group": "Immm", "share_of_atoms": 0.32, "formation_energy_eV_per_atom": -0.535, "structure_is_from": "the Materials Project"}, {"formula": "ScAu2", "space_group": "I4/mmm", "share_of_atoms": 0.24, "formation_energy_eV_per_atom": -0.874, "structure_is_from": "the Materials Project"}, {"formula": "ScCo2", "space_group": "Fd-3m", "share_of_atoms": 0.24, "formation_energy_eV_per_atom": -0.275, "structure_is_from": "the Materials Project"}, {"formula": "Sc3AuC", "space_group": "Pnma", "share_of_atoms": 0.2, "formation_energy_eV_per_atom": -0.76, "structure_is_from": "OQMD"}], "energy_above_that_mixture_meV_per_atom": -22}, "notes_on_the_results": {"notes": ["The formation energy is relative to hcp Sc (ferromagnetic in r²SCAN, unlike the real metal; the moments lower it by about 40 meV per atom), ferromagnetic fcc Co (lower in r²SCAN than its usual form), fcc Au and graphite.", "The relaxed crystal is itself among the listed phases, one from Alexandria."]}, "run_times": {"relaxation_and_ground_state": ["The learned potential PET-OMat, first guess at the structure, which DFT may not use (5 atoms): 8 s on 4 vCPUs (AMD EPYC).", "Our DFT code, r²SCAN single point, 11 runs: from 5 s (5 atoms, 432 k-points, light settings) to 42 s (10 atoms, 576 k-points, spin-polarised) on 4 vCPUs (AMD EPYC), summing to 3.1 min.", "Our DFT code, r²SCAN relaxation, 2 runs (5 atoms, 448 k-points, 5 steps): 12 to 13 s each on 4 vCPUs (AMD EPYC).", "Our DFT code, r²SCAN relaxation (10 atoms, 256 k-points, spin-polarised, 5 steps): 17 s on 16 vCPUs (AMD EPYC).", "Our DFT code, r²SCAN single point with band energies (10 atoms, 576 k-points, bands at 157 k-points, spin-polarised): 33 s on 16 vCPUs (AMD EPYC).", "Our DFT code, r²SCAN single point with density of states (10 atoms, 128 k-points, 1,024-point k-mesh for the density of states, spin-polarised): 13 s on 16 vCPUs (AMD EPYC).", "Our DFT code, r²SCAN+SOC single point with density of states (10 atoms, 128 k-points, 1,024-point k-mesh for the density of states): 2.1 min on 16 vCPUs (AMD EPYC).", "Together these used 66 vCPU-minutes."]}}